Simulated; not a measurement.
{"fragment": "SiICH3", "formula": "SiCH3I", "face": "PtSi(011)", "about": "Part of a network of reactions for the thermal atomic layer deposition of PtSi on itself. The slab was cut from the crystal at rev-vdW-DF2's lattice (a = 5.657, b = 3.626, c = 5.967 Å), and is 8.2 Å thick, with its lowest 50% of atoms held and Si outermost. In rev-vdW-DF2 it had the lowest surface energy of 37 endings of 9 low-index faces that aren't polar, each in its smallest cell, at chemical potentials midway between those of the film's equilibria with its two neighbouring solids. In rev-vdW-DF2's tests of this slab with Cl, CO and an adatom, a finer k-mesh than the energies' moved an energy of adsorption by up to 0.02 eV (1.4%), and more held layers by 0.11 eV (9.7%), where the percentages are of those energies' mean size.", "method": "Plane-wave PAW DFT. rev-vdW-DF2 made the structures and vibrations, from starts that learned potentials proposed, and r²SCAN+rVV10, optB88-vdW and RPBE are single points on those structures. optB88-vdW is close kin to rev-vdW-DF2, so their agreement shows little, and RPBE has no dispersion, so it binds large fragments too weakly. A star marks what is adsorbed. Each fragment is alone in its cell on a clean face, where a film that grows is crowded and rough. Energies are electronic, with no zero-point energy unless they say so. The slab is Pt48Si48, with its lowest 48 atoms held, in a cell of 1.58 nm² by 25 Å, with a dipole correction. Its k-mesh is 2×2 shifted for structures and 2×2 shifted for energies, which are extrapolated from a Gaussian smearing of 0.2 eV. Each energy had a search for lower electronic states. rev-vdW-DF2's also tested for a magnet, and the other methods have spin only where it found one. Free molecules and solids were relaxed in rev-vdW-DF2 too, in cells and meshes of their own, and each method has one cutoff for them and the slab. Atoms count as bonded within 1.22 times the sum of their covalent radii plus 0.1 Å, and hollows of different stacking aren't told apart. Wavenumbers are with the slab held still, so by the reduced mass the stretch of a bond to one of its atoms is too low, by up to about half where that atom is much the lighter.", "search": "The learned potential PET-MAD relaxed 112 starts, which were made by docking it at random sites. It then tried 64 changes to the lowest. Another learned potential relaxed 144 more starts. DFT relaxed 5 of the proposed structures.", "known_errors": ["Against 9 binding energies of H, O and small molecules on Ru, Rh and Ir, derived from measurements, the mean absolute error was 0.33 eV (29% of the mean size) in rev-vdW-DF2, 0.49 (43%) in r²SCAN+rVV10, 0.33 (29%) in optB88-vdW and 0.29 (25%) in RPBE. In rev-vdW-DF2, all of them were too strong. RPBE's error is mostly that of NH₃ and two alkanes, which it binds too weakly or not at all. In rev-vdW-DF2, 7 differences between them of over 0.2 eV (0.61 on average) were 25% off, and 100% had the right sign. So rev-vdW-DF2 missed our pass mark (0.2 eV and 25%, with differences under 50% off and 85% right in sign). Trends between faces are barely tested. No measured case had a halogen, a precursor or a large ligand, or was on Mo or a compound.", "A random 75 early fragments were searched again, about three times as hard and from another seed. In rev-vdW-DF2 that found a state over 0.1 eV lower (3% of a mean formation energy) in 6 of them, by at most 0.8 eV. The larger ones among them had had about 50 to 65 starts on PET-MAD, where later ones have 112."], "first_starts_that_became_something_else_on_PET-MAD": {"SiCH3* + I*": 13, "CH3* + SiI*": 1}, "formation_energy_eV": {"reaction": "CH4(g) + SiH4(g) + HI(g) → SiICH3* + 3 H2(g)", "rev-vdW-DF2": -1.4, "r²SCAN+rVV10": -1.56, "optB88-vdW": -1.35, "RPBE": -0.52, "range": "1.04 eV, 86% of their mean size (0.21 eV without RPBE)", "signs": "agree"}, "in_rev-vdW-DF2": {"bonded": "Si to 1 Pt and 1 Si; I to 1 Si", "bonds_to_the_slab_Å": {"Si5–Si(s)": [2.33], "Si5–Pt(s)": [2.4], "I6–Si(s)": [2.86]}, "own_bonds_Å": {"C1–H2": 1.1, "C1–H3": 1.1, "C1–H4": 1.1, "C1–Si5": 1.87, "Si5–I6": 2.6}, "bader_charge_e": 0.36, "bader_charges_e": {"C1": -0.73, "H2": 0.04, "H3": 0.04, "H4": 0.05, "Si5": 1.34, "I6": -0.37}, "work_function_eV": {"clean": 5.07, "with_it": 4.59}, "d_band_centre_of_the_bonded_atoms_when_clean_eV": -3.52, "largest_move_of_a_slab_atom_Å": 0.16, "wavenumbers_cm-1": "30 39 78 94 141 170 222 243 322 694 749 761 1218 1382 1389 2937 3019 3030", "poses_and_their_eV_above_it_on_the_structures_mesh": [["Si to 1 Pt and 1 Si; I to 1 Si", 0.0], ["Si to 1 Pt and 1 Si; I to 1 Si", 0.05], ["Si to 2 Pt and 1 Si", 0.05], ["Si to 2 Si", 0.12]], "structure_Å": "C1 0.00 0.00 2.58; H2 -0.12 0.55 3.52; H3 -0.01 -1.08 2.78; H4 0.96 0.26 2.12; Si5 -1.36 0.44 1.37; I6 -3.59 0.12 2.65; Pt(s) -1.74 -0.17 -0.92; Si(s) -1.60 2.34 0.05; Si(s) -4.05 -0.32 -0.14"}, "run_times": ["a search for a fragment's poses with the learned potential PET-MAD (102 atoms): 805 s on 16 vCPUs (Intel Xeon).", "relaxations with a learned potential, and not DFT (102 atoms): 17 s on one shared H100.", "rev-vdW-DF2 relaxation of a slab, 6 runs (96 to 102 atoms): 43 to 519 s each on 16 vCPUs (AMD EPYC, Intel Xeon).", "rev-vdW-DF2 single point on a slab, with a search for lower electronic states, 3 runs (96 to 102 atoms): 25 to 295 s each on 16 vCPUs (AMD EPYC).", "r²SCAN+rVV10 single point on a slab, with a search for lower electronic states, 2 runs (96 to 102 atoms): 137 to 165 s each on 16 vCPUs (AMD EPYC).", "optB88-vdW single point on a slab, with a search for lower electronic states, 2 runs (96 to 102 atoms): 42 to 48 s each on 16 vCPUs (AMD EPYC).", "RPBE single point on a slab, with a search for lower electronic states, 2 runs (96 to 102 atoms): 25 to 40 s each on 16 vCPUs (AMD EPYC).", "rev-vdW-DF2 force constants of an adsorbate by finite differences in the DFT code (102 atoms): 780 s on 16 vCPUs (AMD EPYC)."]}